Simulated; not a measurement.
{"formula": "Ba2CaTeO6", "space_group": "Fm-3m", "property": "quasiparticle band gap", "method": {"name": "G₀W₀ from r²SCAN, without phonons or spin–orbit coupling, but for the values that name the coupling", "program": "dft", "known_error": "In our tests on 25 oxides such as SnO₂, CaO and LaAlO₃, G₀W₀ from r²SCAN missed 12 measured band gaps by 0.4 eV on average, either way, and lay 0.3 above 13 edges of absorption."}, "notes": ["For the gap with spin–orbit coupling, each band edge is moved as the coupling moves it in r²SCAN.", "Excitons absorb light below this gap: by some tens of meV in a covalent semiconductor, by up to several tenths of an eV in an oxide, and by 1 to 4 eV where molecular ions or separate groups, such as NO₂⁻ or VO₄³⁻, hold them.", "The DFT code gives the quasiparticle levels, and our own scripts extrapolate them in plane waves and k-points and interpolate them onto a denser mesh of k-points.", "Coordinates of k are in the reciprocal axes of the conventional cell."], "caution": "Some of these results are doubtful; see the notes after them.", "values": {"band_gap_eV": 5.99, "gap_type": "direct, or nearly so", "valence_top_at": "Γ", "conduction_bottom_at": "Γ", "least_direct_gap_eV": 5.99, "numerical_error_eV": 0.06, "quasiparticle_weight_at_valence_top": 0.78, "quasiparticle_weight_at_conduction_bottom": 0.83, "gap_between_the_same_states_in_r²SCAN_eV": 4.17, "gap_between_the_same_states_with_bare_exchange_eV": 14.0, "band_gap_with_spin_orbit_eV": 5.99, "least_direct_gap_with_spin_orbit_eV": 5.99}, "structure": {"cell": {"a": 8.409}, "sites": [["Ba", "8c", 0.25, 0.25, 0.25], ["Ca", "4a", 0, 0, 0], ["Te", "4b", 0.5, 0.5, 0.5], ["O", "24e", 0.2705, 0, 0]], "relaxed_in": "r²SCAN", "starting_structure": "a calculated one from the Materials Project"}, "ground_state": {"method": "r²SCAN", "program": "dft", "energy_above_hull_meV_per_atom": 0, "band_gap_eV": 4.17, "band_gap_with_spin_orbit_eV": 4.18, "magnetic_order": "none"}, "notes_on_the_results": {"notes": ["Other k-points, in another valley or along a flat band, lie so near an edge in energy that whether the gap is direct is too close to tell. Taken at face value, the valence band is 0.03 eV lower at a point near k = (0.5, 0, 0) than at Γ.", "On 64 k-points, with the screening and the empty bands cut off at 100 eV, G₀W₀'s gap is an unconverged 5.83 eV. Extrapolating the mesh, from 16 and 64 points, changes that by −0.01 eV. Extrapolating the basis, by runs with harder PAW files and cutoffs of up to 260 eV on a coarser mesh, and by a remainder that is fitted to higher cutoffs in small cells, changes it by +0.17 eV. The numerical error is about ±0.06 eV, mostly from the basis.", "Spin–orbit coupling changes r²SCAN's gap by under 0.02 eV."]}, "run_times": {"this_property": ["G₀W₀@r²SCAN quasiparticle energies with their ground state, 6 runs (10 atoms): from 8 s (4 k-points, 379 bands, 100 eV screening cutoff) to 60 s (4 k-points, 1,456 bands, 260 eV screening cutoff) on 4 vCPUs (AMD EPYC), summing to 2.4 min.", "r²SCAN single point with band energies (10 atoms, 4×4×4 k-mesh, bands at 4 k-points): 4 s on 4 vCPUs (AMD EPYC 9R45).", "r²SCAN+SOC single point with band energies (10 atoms, 4×4×4 k-mesh, with a search for the band edges over many further k-points): 6 s on 16 vCPUs (Intel Xeon).", "Together these used 12 vCPU-minutes."]}}